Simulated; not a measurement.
{"material": "amorphous Ga₃₈In₃₄Zn₂₈ oxide", "nominal_atomic_percent": {"Ga": 16.1, "In": 14.41, "O": 57.63, "Zn": 11.86}, "how_its_cells_were_made": "The learned potential PET-MAD-S 1.6 cooled 6 melts of about 98 atoms (starting temperature 3100 to 3600 K) at 69 to 80 K/ps, with its pressure corrected to DFT's, to 45% of their starting temperature, and then to 300 K in a few ps. VASP, in r²SCAN+rVV10 without spin, then relaxed each glass's atoms and volume at 0 K. Springs kept the hot anions from pairing. So fast a quench leaves more disorder than a real glass has, and the composition may really crystallise or unmix.", "cell": "Number 1 of 6. One cell's values scatter about the glass's.", "atoms_in_the_cell": {"Ga": 16, "In": 14, "O": 57, "Zn": 12}, "structure": {"method": "A learned potential's quench, last relaxed in r²SCAN+rVV10 by our DFT code.", "cubic_cell_side_angstrom": 10.827, "positions_angstrom": {"Ga": [[10.14, 9.47, 0.01], [0.81, 2.29, 3.56], [4.08, 7.17, 1.76], [6.67, 2.73, 2.38], [7.07, 7.16, 0.72], [2.58, 4.93, 3.27], [1.7, 5.49, 0.12], [0.75, 9.89, 4.29], [8.53, 8.86, 2.89], [2.78, 7.26, 5.0], [8.37, 4.38, 0.06], [5.45, 7.58, 7.47], [5.58, 8.13, 4.31], [10.1, 3.97, 8.36], [2.55, 2.94, 9.04], [1.55, 0.15, 9.35]], "In": [[9.01, 3.06, 4.99], [5.54, 10.25, 1.73], [3.44, 9.89, 6.68], [6.65, 9.8, 9.01], [4.46, 2.04, 6.79], [0.58, 1.61, 6.83], [10.82, 6.21, 5.94], [4.64, 4.37, 0.38], [3.04, 8.52, 9.81], [8.75, 7.13, 8.7], [8.03, 5.71, 3.53], [2.32, 10.27, 1.82], [6.14, 0.37, 4.72], [0.12, 7.13, 2.34]], "O": [[0.98, 3.31, 8.13], [9.39, 5.06, 4.99], [6.22, 3.34, 6.77], [9.72, 10.22, 3.42], [1.99, 9.49, 8.24], [3.87, 0.72, 1.75], [2.92, 1.27, 9.56], [4.09, 7.19, 3.57], [10.02, 8.73, 9.18], [4.47, 8.06, 5.96], [7.91, 1.29, 5.46], [5.95, 10.8, 10.66], [7.48, 9.38, 4.62], [6.97, 0.91, 2.68], [10.14, 5.71, 7.92], [10.79, 0.62, 8.61], [9.52, 8.36, 1.3], [2.0, 8.91, 5.38], [7.19, 8.2, 7.47], [5.36, 0.12, 6.75], [7.73, 5.32, 9.41], [3.44, 3.72, 7.57], [9.85, 2.37, 3.18], [3.69, 4.68, 4.71], [9.32, 7.36, 3.69], [5.37, 6.35, 0.73], [5.03, 5.98, 8.1], [9.38, 2.78, 7.09], [7.63, 0.9, 8.83], [6.81, 8.4, 2.15], [4.82, 2.05, 4.64], [6.7, 6.73, 4.8], [0.8, 3.04, 5.27], [10.77, 10.6, 5.92], [0.1, 5.74, 0.84], [4.69, 8.91, 8.58], [3.78, 8.78, 0.95], [5.01, 3.47, 2.18], [8.03, 5.69, 1.4], [7.21, 3.77, 3.85], [7.5, 2.89, 0.76], [7.44, 8.13, 10.09], [4.95, 9.78, 3.73], [2.9, 5.75, 1.61], [1.36, 6.2, 3.97], [9.49, 0.29, 0.46], [2.1, 3.25, 2.71], [2.39, 6.6, 9.64], [2.08, 6.15, 6.45], [1.28, 9.85, 0.01], [2.69, 4.03, 10.48], [1.5, 0.59, 3.48], [9.86, 7.96, 6.48], [9.64, 3.34, 10.02], [1.28, 8.79, 2.81], [5.41, 3.28, 9.66], [2.62, 1.02, 6.64]], "Zn": [[0.05, 9.3, 7.51], [8.11, 7.85, 5.71], [7.56, 1.96, 7.27], [6.4, 1.77, 10.26], [9.35, 1.41, 9.74], [5.5, 3.97, 4.89], [2.29, 4.1, 6.0], [3.14, 5.71, 8.06], [3.74, 2.14, 3.0], [8.98, 10.55, 5.24], [6.24, 4.5, 8.37], [9.06, 0.89, 2.21]]}}, "density": {"method": "The volume that VASP's r²SCAN+rVV10 gave after the learned potential's quench.", "known_error": "It was 4% from the measured density (root mean square) in 45 oxide glasses and dense films.", "g_per_cm3": 5.78}, "thermal_conductivity": {"method": "Calculated by the harmonic theory of Allen and Feldman, in r²SCAN+rVV10 without spin, by our plane-wave PAW DFT code. That relaxed the cell's atoms again at its volume, to 0.003 eV/Å, and found its force constants by perturbation theory, at 500 eV and Γ. They were interpolated to 4×4×4 wavevectors, with the long-ranged forces of the Born charges. A mode's diffusivity sums its couplings to the others by the heat flux, and we gave that sum's delta function a Gaussian's standard deviation of 1 meV, which is four spacings of the lower half of the modes. The modes have Bose–Einstein statistics, and the structure is frozen at every temperature. Anharmonicity, the long free paths of sound waves, any electrons' heat and a film's interfaces are left out.", "known_error": "It usually reads low, and it failed its check on films. For about 55 bulk oxide glasses at room temperature, it gave a median 0.8 of the measured value, and 0.65 to 1.1 for eight in ten. About a quarter of those were measured as diffusivities, which we multiplied by our own heat capacities. For 19 oxide and nitride films the median was 0.8 too, but that range was 0.5 to 1.6, and it predicted the changes between one laboratory's films no better than assuming none. In–Zn and In–Ga–Zn oxides read 0.45 to 0.75, and no oxide of Hf or Zr could be checked. Other temperatures are nearly unchecked, and the cold values can be much lower still, as Si₃N₄'s was at 100 K.", "at_300_k_w_per_m_k": 0.737, "along_x_y_and_z_at_300_k_w_per_m_k": [0.7, 0.759, 0.753], "by_temperature_w_per_m_k": {"100 K": 0.446, "150 K": 0.566, "200 K": 0.645, "250 K": 0.699, "300 K": 0.737, "400 K": 0.782, "500 K": 0.807, "600 K": 0.822}}, "dielectric_response": {"method": "Perturbation theory in r²SCAN+rVV10 by our DFT code, on a shifted 2×2×2 mesh, with the ions' part from the harmonic modes at Γ. One soft mode can dominate that part in a cell.", "known_error": "These weren't themselves checked against measurements. In 356 oxide cells both constants were a median 2% above those of a method in VASP, whose static constant erred by about 25% against measured oxides. That one was 1.6 to 1.8 times too high for five of nine films with much La or Zr, and only 0.4 to 0.6 of the four highest measured constants, those of Nb₂O₅, SrTa₂O₆, LaLuO₃ and a bismuth borate.", "electronic_dielectric_constant": 3.99, "static_dielectric_constant": 12.1, "mean_born_charges_e": {"Ga": 2.86, "In": 3.18, "O": -2.03, "Zn": 2.12}}, "run_times": ["r²SCAN+rVV10 relaxation, perturbation theory with a field and Allen–Feldman sums in our DFT code (99 atoms): 524 s on 16 vCPUs (AMD EPYC)."]}